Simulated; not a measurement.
{"formula": "Cu2GeS3", "space_group": "Cc", "property": "the band gap in LAK, TASK, mTASK or HLE17, semilocal stand-ins for a hybrid", "method": {"name": "a meta-GGA made for gaps, starting from the crystal as relaxed in r²SCAN", "program": "VASP 6.6.1", "settings": {"functional": "LAK"}, "run_in": "LAK", "in_general": "Each meta-GGA is self-consistent on the ground state's structure and magnetic order, without spin–orbit coupling. In our tests against measured gaps, mean errors for s–p semiconductors and wide-gap insulators were: TASK +0.1 and −0.5 eV, mTASK +0.4 and +0.5, LAK −0.2 and −2.4, HLE17 −0.3 and −1.7, and r²SCAN −0.6 and −2.5. All were low for oxides with empty d shells, and TASK averaged −0.7 in oxides and fluorides. VASP gives the levels, and our own scripts find the band edges. Any check in GPAW calls Libxc through a wrapper of our own for LAK and HLE17, and makes some of its PAW files afresh."}, "structure": {"cell": {"a": 6.423, "b": 11.211, "c": 6.443, "beta": 109.05}, "sites": [["Cu", "4a", 0, 0.0848, 0], ["Cu", "4a", 0.0043, 0.2521, 0.4993], ["Ge", "4a", 0.02, 0.4126, 0.0186], ["S", "4a", 0.3796, 0.0824, 0.1328], ["S", "4a", 0.3807, 0.2471, 0.6259], ["S", "4a", 0.384, 0.4155, 0.1243]], "relaxed_in": "r²SCAN", "starting_structure": "a calculated one from the Materials Project"}, "values": {"band_gap_in_LAK_in_eV": 0.63, "excess_of_the_least_direct_gap_over_the_band_gap_in_LAK_in_eV": 0}, "notes_on_the_results": {"notes": ["Band gap in LAK, by VASP, on the structure that r²SCAN gave: 0.63 eV, direct, at Γ.", "Band gap in r²SCAN itself, by our DFT code in the ground state: 0.43 eV, direct, at Γ."]}, "run_times": {"this_calculation": ["VASP, LAK ground state and band-edge search (12 atoms, 100 k-points): 12 min on 16 vCPUs (AMD EPYC)."]}}